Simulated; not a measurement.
{"formula": "Sr3CuAg", "space_group": "C2/m", "property": "orbital make-up of the electronic states", "method": {"name": "r²SCAN, with Löwdin's projections of the states", "program": "our DFT code", "known_error": "In our tests on 61 crystals, our DFT code and VASP agreed within 0.05 eV on a centre and 1 point on a share nine times in ten, but another choice of orbitals often changes a share by 10 to 60% of itself, and typically moves a centre by 0.1 eV, or by 0.3 for an early metal's d and 0.7 for a metal's p."}, "notes": ["Our DFT code projects the states on free atoms' orbitals, made orthogonal by Löwdin's method, and our own script averages over energy, so counts and shares are approximate.", "A shell's centre is the mean energy of the middle 80% of its filled states, over all its element's atoms, and its marks are the means around their 10% and 90% points. Its count includes its share of the bonds, so a formally empty shell has one too.", "Energies are from the Fermi level, and states are counted down to −12 eV. A shell may have gaps between its marks, so its centre is a mean and needn't be a level. Weight in a distant band can pull a mark far out, and the centre too.", "Densities of states are of both spins, and are converged to about 5%, except beside narrow peaks and in dips. Those at the Fermi level are averaged over about 0.1 eV, so beside a steep edge they take in its tail.", "The rest of the states lies in shells that aren't named, such as most elements' outer s, or in no orbital, as between the atoms. Most metals' empty p shells aren't projected on, so their neighbours' counts and shares take in part of that weight.", "The empty d shell of Sr is projected on for the shares, and not for the counts.", "The d shell of Sr is wide enough to take in part of the neighbours' states, so its weight at the Fermi level can be too high."], "structure": {"cell": {"a": 18.156, "b": 4.295, "c": 9.411, "beta": 99.13}, "sites": [["Sr", "4i", 0.0594, 0, 0.3311], ["Sr", "4i", 0.2226, 0, 0.6983], ["Sr", "4i", 0.3951, 0, 0.0445], ["Cu", "4i", 0.2293, 0, 0.0409], ["Ag", "4i", 0.4275, 0, 0.4027]], "relaxed_in": "r²SCAN", "starting_structure": "a calculated one from the Alexandria database"}, "values": {"filled_shells": {"Cu 3d": {"electrons_per_atom": 9.9, "centre_eV": -3.0, "lower_mark_eV": -3.6, "upper_mark_eV": -2.3}, "Ag 4d": {"electrons_per_atom": 9.9, "centre_eV": -4.95, "lower_mark_eV": -5.3, "upper_mark_eV": -4.6}}, "states_at_the_fermi_level_per_eV_per_atom": 0.68, "mean_states_per_eV_per_atom_in_ranges_from_the_fermi_level": {"−1.5 to 0 eV": 0.5, "−0.3 to 0 eV": 0.65, "0 to 0.3 eV": 0.77, "0 to 1.5 eV": 0.98}, "shares_at_the_fermi_level_percent": {"Sr 4d": 66, "Cu 3d": 1, "Ag 4d": 1, "the rest": 32}, "states_at_the_fermi_level_per_eV_per_atom_of_its_element": {"Sr 4d": 0.74, "Cu 3d": 0.048, "Ag 4d": 0.024}}, "ground_state": {"method": "r²SCAN", "program": "our DFT code", "energy_above_hull_meV_per_atom": 40, "magnetic_order": "none"}, "notes_on_the_results": {"notes": ["Within 1.5 eV of the Fermi level the density of states, per eV and atom and averaged over about 0.1 eV, is highest (1.12) at +1.35 eV. Within 1.5 eV of the Fermi level it is lowest (0.31) at −0.80 eV."]}, "run_times": {"this_property": ["Our DFT code, r²SCAN single point with density of states, 2 runs (10 atoms, 324 k-points, 1,792-point k-mesh for the density of states): 72 to 87 s each on 16 vCPUs (AMD EPYC).", "Of these, the runs added for the analysis of the shells (methods run: r²SCAN) used 19 vCPU-minutes.", "Of these, the runs added for the analysis of the Fermi level (methods run: r²SCAN) used 23 vCPU-minutes.", "A calculation may also rest on runs that weren't added for it."]}}